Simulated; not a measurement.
{"formula": "Cs3Sb2Br9", "space_group": "P-3m1", "property": "relaxed structure and formation energy", "method": {"name": "r²SCAN+rVV10", "program": "dft", "known_error": "On compounds with a large volume per atom in our tests, it missed measured formation enthalpies by 0.06 eV per atom and volumes by 1.7% on average. Its competing phases and elements may have used any of our builds. Put on one zero, their energies agreed within 0.13 meV per atom in nine of ten, but about one magnetic run in fifty ended in another state."}, "notes": ["The values with spin–orbit coupling rest on a further run, with no atom moved. All the others leave it out.", "The hull is built from a list of measured and predicted phases of these elements, in the same method. Most of those were relaxed by a learned potential and then loosely by DFT, which in a few left the potential's cell as it was.", "A label such as Cs1 counts that element's sites, in the structure's order.", "The formation energy is relative to bcc Cs, rhombohedral Sb and solid Br₂.", "The gap of a halide in r²SCAN+rVV10 is typically 25 to 35% too narrow, by our tests.", "With spin–orbit coupling a gap in r²SCAN+rVV10 is usually too narrow, so it needn't be nearer the real one than the gap without."], "caution": "Some of these results are doubtful; see the notes after them.", "values": {"formation_energy_eV_per_atom": -1.349, "energy_above_hull_meV_per_atom": 0, "cohesive_energy_eV_per_atom": 2.87, "band_gap_eV": 2.01, "gap_is_direct": true, "least_direct_gap_eV": 2.01, "density_g_per_cm3": 4.41, "volume_Å3_per_atom": 36.65, "magnetic_order": "none", "formation_energy_with_spin_orbit_eV_per_atom": -1.342, "band_gap_with_spin_orbit_eV": 1.89, "least_direct_gap_with_spin_orbit_eV": 1.91, "dimensions_of_bonding": 3, "is_polar": false, "nearest_neighbours_Å": {"Sb–Br": 2.67, "Cs–Br": 3.9}, "neighbours": {"Cs1": "12 Br (6 at 3.91 and 6 at 3.99 Å) [CsBr₁₂ cuboctahedron]", "Cs2": "12 Br (3 at 3.90, 3 at 3.91 and 6 at 3.92 Å) [CsBr₁₂ cuboctahedron]", "Sb": "6 Br (3 at 2.67 and 3 at 2.92 Å) [SbBr₆ octahedron, angles 84 to 94°]", "Br1": "2 Sb at 2.92 Å (180° apart) and 4 Cs at 3.91 Å", "Br2": "1 Sb at 2.67 Å and 4 Cs (1 at 3.90, 2 at 3.92 and 1 at 3.99 Å)"}, "lowest_mixture_of_other_formulas": [{"formula": "Cs3SbBr6", "space_group": "P4_2/m", "share_of_atoms": 0.571, "formation_energy_eV_per_atom": -1.563, "structure_is_by_analogy": true}, {"formula": "CsSb2Br7", "space_group": "P-1", "share_of_atoms": 0.429, "formation_energy_eV_per_atom": -0.985, "structure_is_by_analogy": true}], "energy_above_that_mixture_meV_per_atom": -34}, "measured": ["Measured at an unlisted temperature: a = 7.930 Å and c = 9.716 Å (Izvestiya Akademii Nauk SSSR, Neorganicheskie Materialy 29, 410, 1993; COD 1537138). The relaxed volume is 3.0% smaller. In the measured cell, the relaxed fractional coordinates put every atom within 0.16 Å of its measured place.", "The measured optical gap is 2.52 eV, at an unstated temperature, on a precipitated powder, taken here to be of the form with space group P-3m1 (Stroyuk et al., 2025).", "The measured bulk modulus is 13.1 ± 0.7 GPa, by x-ray diffraction under pressure, on a powder (Samanta et al., arXiv:2112.13086, 2021).", "The measured slope of the bulk modulus with pressure is 6.3, by x-ray diffraction under pressure, on a powder (Samanta et al., arXiv:2112.13086, 2021).", "The measured pressure of the first change of structure is about 8 GPa, to a monoclinic P2₁/n structure, by x-ray diffraction, on a powder (Samanta et al., arXiv:2112.13086, 2021).", "Measured: band gap 2.36 eV (trigonal).", "Measured: optical gap 2.66 eV (powder, exciton absorption peak).", "Measured: optical gap 2.3 eV (powder).", "Measured: optical gap 2.3 eV (trigonal).", "Measured: volume 37.80 Å³/atom (diffraction)."], "structure": {"cell": {"a": 7.829, "c": 9.668}, "sites": [["Cs", "1a", 0, 0, 0], ["Cs", "2d", "1/3", "2/3", 0.3305], ["Sb", "2d", "1/3", "2/3", 0.8087], ["Br", "3e", 0.5, 0, 0], ["Br", "6i", 0.1676, 0.8324, 0.6602]], "relaxed_in": "r²SCAN+rVV10", "before_relaxation": {"source": "a measured one from the Crystallography Open Database", "space_group": "P-3m1", "cell": {"a": 7.93, "c": 9.716}, "sites": [["Cs", "1a", 0, 0, 0], ["Cs", "2d", "1/3", "2/3", 0.315], ["Sb", "2d", "1/3", "2/3", 0.82], ["Br", "3e", 0.5, 0, 0], ["Br", "6i", 0.163, 0.837, 0.655]]}}, "notes_on_the_results": {"notes": ["DFT reaches this structure both by itself and after a learned potential has taken the relaxation's first steps. No distortion of lower symmetry was looked for, except any that an order of spins or orbitals brings, so the crystal may be unstable against one.", "Through its 6 Br, Sb shares corners with 3 Sb (Sb–Br–Sb 180°). That count leaves out Cs.", "Another structure of this formula, one built by analogy with a form of Cs₃Sb₂I₉, in space group P6_3/mmc, lies 2 meV per atom above the crystal, which counts as a tie, and has nearly the same volume.", "The relaxed crystal is itself among the listed phases, one from the Materials Project, and the Materials Project or the COD lists a sample in its space group.", "No moments survive from a start with parallel spins.", "The band gap is direct, at Γ."]}, "run_times": {"relaxation_and_ground_state": ["r²SCAN+rVV10 single point, 3 runs (14 atoms, 18 k-points): from 6 s to 10 s (spin-polarised) on 4 vCPUs (AMD EPYC), summing to 26 s.", "r²SCAN+rVV10 relaxation, 2 runs (14 atoms, 18 k-points): 13 s (5 steps) and 19 s (8 steps) on 4 vCPUs (AMD EPYC).", "r²SCAN+rVV10 relaxation (14 atoms, 100 k-points, 2 steps): 8 s on 16 vCPUs (Intel Xeon).", "r²SCAN+rVV10 single point with band energies (14 atoms, 18 k-points, bands at 44 k-points): 10 s on 16 vCPUs (Intel Xeon).", "r²SCAN+rVV10 single point with band energies, 2 runs (14 atoms, 18 k-points): 9 s (bands at 16 k-points) and 9 s (bands at 12 k-points) on 4 vCPUs (AMD EPYC).", "r²SCAN+rVV10+SOC single point with band energies, 2 runs (14 atoms, 18 k-points): 11 s (with a search for the band edges over many further k-points) and 13 s (bands at 9 k-points) on 16 vCPUs.", "Together these used 16 vCPU-minutes."]}}